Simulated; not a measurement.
{"material": "amorphous Y₀.₉Be₀.₁O₁.₄₅ on GaN", "family": "amorphous insulators on GaN and silicon carbide", "design": {"channel": "GaN", "host": "Y", "guest": "Be", "share": 0.1, "nitrogen": 0}, "what": "one periodic stack of amorphous Y₀.₉Be₀.₁O₁.₄₅ and GaN(0001), with two interfaces", "formula": "Be4Ga120Y38H18N120O70", "method": "Quenched from the melt with the learned potential PET-MAD, and partly relaxed in r²SCAN with the channel's inner planes held. The barriers use this stack's line-up, HSE06 edges for the channel, and dielectric-dependent PBE0 edges for the vibrating glass. The channel is two mirrored halves, whose backs are capped with hydrogen and face each other across a gap.", "check_against_measurements": {"summary": "Barriers for holes were compared with 18 photoemission values from three groups, mostly of simple oxides on GaN. A change of insulator within one group's values was 0.63 eV off, against 1.03 eV for predicting no change, but among the metal oxides alone it was hardly better than predicting no change. Barriers for electrons failed the same check (1.6 eV off, no better than no change), and oxynitrides, the interface's own dipole and the other properties are unchecked.", "properties": {"barrier for holes": {"bar": "missed, with an error in a change of 0.63 eV, where 0.5 was allowed and predicting no change gives 1.03", "least_change_taken_as_resolved": "0.65 eV"}}, "failed": {"barrier for electrons": "an error in a change of 1.63 eV, against a bar of 0.50 and 1.60 for predicting no change"}}, "known_limit": "Against 12 measured cases on GaN and SiC, ten of this method's conduction edges were within about 0.8 eV, as often high as low. MgO's was about 3 eV too low, and that of an oxide of Al and Ti 1.5 eV too high. So a change in the barrier for electrons between insulators was no better than predicting none.", "caveats": ["By our own rule, a cell is partly crystallised if its cations' strongest Bragg peak is over half a perfect crystal's. Glassy ones have 0.15 to 0.4 of it, and some lie between.", "The hybrid's gaps of these glasses can miss those of real films by about 2 eV either way. Silica's is 9.9 eV against a measured 8.9 (Afanas'ev and Stesmans, 2000), and MgO's barriers on GaN are 2.3 eV for holes and 0.1 for electrons, against a measured 1.2 and 2.8 (Supardan and colleagues, 2019)."], "quench_ps": 13.8, "partly_crystallised": false, "strongest_bragg_peak_of_the_cations": 0.468, "barriers_ev": {"electrons": 1.403, "holes": 1.161}, "r2scan_gap_at_one_k_point_ev": 2.376, "largest_force_left_ev_angstrom": 0.1, "structure_from_learned_potential": {"lattice_angstrom": [[9.567, 5.524, 0.0], [-9.567, 5.524, 0.0], [0.0, 0.0, 45.193]], "sites_fractional": [["Ga", 0.0018, 0.5023, 0.6226], ["Ga", 0.1605, 0.8347, 0.6197], ["Ga", 0.9922, 0.9958, 0.6214], ["Ga", 0.1507, 0.3214, 0.6195], ["Ga", 0.326, 0.6646, 0.6226], ["Ga", 0.3396, 0.1682, 0.6219], ["Ga", 0.4887, 0.4984, 0.625], ["Ga", 0.6658, 0.8323, 0.6234], ["Ga", 0.4956, 0.9972, 0.6106], ["Ga", 0.6621, 0.3423, 0.621], ["Ga", 0.8333, 0.6657, 0.6213], ["Ga", 0.8172, 0.1596, 0.6198], ["N", 0.1651, 0.6689, 0.6067], ["N", 0.3297, 0.9996, 0.605], ["N", 0.166, 0.1606, 0.6077], ["N", 0.3222, 0.4958, 0.608], ["N", 0.4976, 0.8293, 0.6075], ["N", 0.4959, 0.3389, 0.607], ["N", 0.66, 0.6624, 0.6087], ["N", 0.8273, 0.9972, 0.6065], ["N", 0.6573, 0.1717, 0.6052], ["N", 0.8338, 0.4995, 0.607], ["N", 0.9944, 0.833, 0.6057], ["N", 0.9868, 0.3291, 0.6065], ["Ga", 0.1664, 0.6665, 0.5637], ["Ga", 0.3305, 0.0003, 0.5618], ["Ga", 0.1666, 0.1653, 0.564], ["Ga", 0.3326, 0.4991, 0.5643], ["Ga", 0.5, 0.8296, 0.5628], ["Ga", 0.4995, 0.3347, 0.5639], ["Ga", 0.6656, 0.6652, 0.5648], ["Ga", 0.8328, 0.9991, 0.5635], ["Ga", 0.6681, 0.1699, 0.5619], ["Ga", 0.8342, 0.5004, 0.5638], ["Ga", 0.9987, 0.8332, 0.5631], ["Ga", 0.9984, 0.3337, 0.5635], ["N", 0.0, 0.5, 0.5492], ["N", 0.1667, 0.8333, 0.5492], ["N", 0.0, 0.0, 0.5492], ["N", 0.1667, 0.3333, 0.5492], ["N", 0.3333, 0.6667, 0.5492], ["N", 0.3333, 0.1667, 0.5492], ["N", 0.5, 0.5, 0.5492], ["N", 0.6667, 0.8333, 0.5492], ["N", 0.5, 0.0, 0.5492], ["N", 0.6667, 0.3333, 0.5492], ["N", 0.8333, 0.6667, 0.5492], ["N", 0.8333, 0.1667, 0.5492], ["Ga", 0.0, 0.5, 0.5059], ["Ga", 0.1667, 0.8333, 0.5059], ["Ga", 0.0, 0.0, 0.5059], ["Ga", 0.1667, 0.3333, 0.5059], ["Ga", 0.3333, 0.6667, 0.5059], ["Ga", 0.3333, 0.1667, 0.5059], ["Ga", 0.5, 0.5, 0.5059], ["Ga", 0.6667, 0.8333, 0.5059], ["Ga", 0.5, 0.0, 0.5059], ["Ga", 0.6667, 0.3333, 0.5059], ["Ga", 0.8333, 0.6667, 0.5059], ["Ga", 0.8333, 0.1667, 0.5059], ["N", 0.1667, 0.6667, 0.4917], ["N", 0.3333, 1.0, 0.4917], ["N", 0.1667, 0.1667, 0.4917], ["N", 0.3333, 0.5, 0.4917], ["N", 0.5, 0.8333, 0.4917], ["N", 0.5, 0.3333, 0.4917], ["N", 0.6667, 0.6667, 0.4917], ["N", 0.8333, 1.0, 0.4917], ["N", 0.6667, 0.1667, 0.4917], ["N", 0.8333, 0.5, 0.4917], ["N", 0.0, 0.8333, 0.4917], ["N", 1.0, 0.3333, 0.4917], ["Ga", 0.1667, 0.6667, 0.4484], ["Ga", 0.3333, 1.0, 0.4484], ["Ga", 0.1667, 0.1667, 0.4484], ["Ga", 0.3333, 0.5, 0.4484], ["Ga", 0.5, 0.8333, 0.4484], ["Ga", 0.5, 0.3333, 0.4484], ["Ga", 0.6667, 0.6667, 0.4484], ["Ga", 0.8333, 1.0, 0.4484], ["Ga", 0.6667, 0.1667, 0.4484], ["Ga", 0.8333, 0.5, 0.4484], ["Ga", 0.0, 0.8333, 0.4484], ["Ga", 1.0, 0.3333, 0.4484], ["N", 0.0, 0.5, 0.4343], ["N", 0.1667, 0.8333, 0.4343], ["N", 0.0, 0.0, 0.4343], ["N", 0.1667, 0.3333, 0.4343], ["N", 0.3333, 0.6667, 0.4343], ["N", 0.3333, 0.1667, 0.4343], ["N", 0.5, 0.5, 0.4343], ["N", 0.6667, 0.8333, 0.4343], ["N", 0.5, 0.0, 0.4343], ["N", 0.6667, 0.3333, 0.4343], ["N", 0.8333, 0.6667, 0.4343], ["N", 0.8333, 0.1667, 0.4343], ["Ga", 0.0, 0.5, 0.391], ["Ga", 0.1667, 0.8333, 0.391], ["Ga", 0.0, 0.0, 0.391], ["Ga", 0.1667, 0.3333, 0.391], ["Ga", 0.3333, 0.6667, 0.391], ["Ga", 0.3333, 0.1667, 0.391], ["Ga", 0.5, 0.5, 0.391], ["Ga", 0.6667, 0.8333, 0.391], ["Ga", 0.5, 0.0, 0.391], ["Ga", 0.6667, 0.3333, 0.391], ["Ga", 0.8333, 0.6667, 0.391], ["Ga", 0.8333, 0.1667, 0.391], ["N", 0.1667, 0.6667, 0.3768], ["N", 0.3333, 1.0, 0.3768], ["N", 0.1667, 0.1667, 0.3768], ["N", 0.3333, 0.5, 0.3768], ["N", 0.5, 0.8333, 0.3768], ["N", 0.5, 0.3333, 0.3768], ["N", 0.6667, 0.6667, 0.3768], ["N", 0.8333, 1.0, 0.3768], ["N", 0.6667, 0.1667, 0.3768], ["N", 0.8333, 0.5, 0.3768], ["N", 0.0, 0.8333, 0.3768], ["N", 1.0, 0.3333, 0.3768], ["H", 0.3333, 1.0, 0.3542], ["H", 0.1667, 0.1667, 0.3542], ["H", 0.3333, 0.5, 0.3542], ["H", 0.5, 0.8333, 0.3542], ["H", 0.6667, 0.6667, 0.3542], ["H", 0.6667, 0.1667, 0.3542], ["H", 0.8333, 0.5, 0.3542], ["H", 0.0, 0.8333, 0.3542], ["H", 1.0, 0.3333, 0.3542], ["Ga", 0.0054, 0.4997, 0.9992], ["Ga", 0.1763, 0.8278, 0.9994], ["Ga", 0.0012, 0.0063, 0.0013], ["Ga", 0.1686, 0.3337, 0.0017], ["Ga", 0.3347, 0.6622, 0.0019], ["Ga", 0.3263, 0.1616, 0.0004], ["Ga", 0.4985, 0.4986, 0.9973], ["Ga", 0.6731, 0.8344, 0.0003], ["Ga", 0.5043, 0.0014, 0.0039], ["Ga", 0.662, 0.3279, 0.9998], ["Ga", 0.8394, 0.6656, 0.9998], ["Ga", 0.8339, 0.1692, 0.9964], ["N", 0.1686, 0.663, 0.0154], ["N", 0.3329, 0.9987, 0.0148], ["N", 0.1667, 0.1666, 0.0159], ["N", 0.3371, 0.4986, 0.015], ["N", 0.5028, 0.8301, 0.0147], ["N", 0.4959, 0.3313, 0.0129], ["N", 0.6693, 0.6633, 0.0131], ["N", 0.8345, 0.0039, 0.014], ["N", 0.6721, 0.1693, 0.015], ["N", 0.8341, 0.4961, 0.013], ["N", 0.0073, 0.8367, 0.0124], ["N", 0.0003, 0.3323, 0.0137], ["Ga", 0.1665, 0.666, 0.0579], ["Ga", 0.3325, 0.9998, 0.0578], ["Ga", 0.1669, 0.1667, 0.0583], ["Ga", 0.3344, 0.4996, 0.0577], ["Ga", 0.5005, 0.8324, 0.0578], ["Ga", 0.4994, 0.3336, 0.0567], ["Ga", 0.6666, 0.6657, 0.0567], ["Ga", 0.8334, 0.0014, 0.0572], ["Ga", 0.6689, 0.168, 0.0577], ["Ga", 0.8337, 0.4992, 0.0568], ["Ga", 0.0014, 0.834, 0.0568], ["Ga", 0.9993, 0.3328, 0.0569], ["N", 0.0, 0.5, 0.0716], ["N", 0.1667, 0.8333, 0.0716], ["N", 0.0, 0.0, 0.0716], ["N", 0.1667, 0.3333, 0.0716], ["N", 0.3333, 0.6667, 0.0716], ["N", 0.3333, 0.1667, 0.0716], ["N", 0.5, 0.5, 0.0716], ["N", 0.6667, 0.8333, 0.0716], ["N", 0.5, 0.0, 0.0716], ["N", 0.6667, 0.3333, 0.0716], ["N", 0.8333, 0.6667, 0.0716], ["N", 0.8333, 0.1667, 0.0716], ["Ga", 0.0, 0.5, 0.1149], ["Ga", 0.1667, 0.8333, 0.1149], ["Ga", 0.0, 0.0, 0.1149], ["Ga", 0.1667, 0.3333, 0.1149], ["Ga", 0.3333, 0.6667, 0.1149], ["Ga", 0.3333, 0.1667, 0.1149], ["Ga", 0.5, 0.5, 0.1149], ["Ga", 0.6667, 0.8333, 0.1149], ["Ga", 0.5, 0.0, 0.1149], ["Ga", 0.6667, 0.3333, 0.1149], ["Ga", 0.8333, 0.6667, 0.1149], ["Ga", 0.8333, 0.1667, 0.1149], ["N", 0.1667, 0.6667, 0.1291], ["N", 0.3333, 1.0, 0.1291], ["N", 0.1667, 0.1667, 0.1291], ["N", 0.3333, 0.5, 0.1291], ["N", 0.5, 0.8333, 0.1291], ["N", 0.5, 0.3333, 0.1291], ["N", 0.6667, 0.6667, 0.1291], ["N", 0.8333, 1.0, 0.1291], ["N", 0.6667, 0.1667, 0.1291], ["N", 0.8333, 0.5, 0.1291], ["N", 0.0, 0.8333, 0.1291], ["N", 1.0, 0.3333, 0.1291], ["Ga", 0.1667, 0.6667, 0.1724], ["Ga", 0.3333, 1.0, 0.1724], ["Ga", 0.1667, 0.1667, 0.1724], ["Ga", 0.3333, 0.5, 0.1724], ["Ga", 0.5, 0.8333, 0.1724], ["Ga", 0.5, 0.3333, 0.1724], ["Ga", 0.6667, 0.6667, 0.1724], ["Ga", 0.8333, 1.0, 0.1724], ["Ga", 0.6667, 0.1667, 0.1724], ["Ga", 0.8333, 0.5, 0.1724], ["Ga", 0.0, 0.8333, 0.1724], ["Ga", 1.0, 0.3333, 0.1724], ["N", 0.0, 0.5, 0.1866], ["N", 0.1667, 0.8333, 0.1866], ["N", 0.0, 0.0, 0.1866], ["N", 0.1667, 0.3333, 0.1866], ["N", 0.3333, 0.6667, 0.1866], ["N", 0.3333, 0.1667, 0.1866], ["N", 0.5, 0.5, 0.1866], ["N", 0.6667, 0.8333, 0.1866], ["N", 0.5, 0.0, 0.1866], ["N", 0.6667, 0.3333, 0.1866], ["N", 0.8333, 0.6667, 0.1866], ["N", 0.8333, 0.1667, 0.1866], ["Ga", 0.0, 0.5, 0.2299], ["Ga", 0.1667, 0.8333, 0.2299], ["Ga", 0.0, 0.0, 0.2299], ["Ga", 0.1667, 0.3333, 0.2299], ["Ga", 0.3333, 0.6667, 0.2299], ["Ga", 0.3333, 0.1667, 0.2299], ["Ga", 0.5, 0.5, 0.2299], ["Ga", 0.6667, 0.8333, 0.2299], ["Ga", 0.5, 0.0, 0.2299], ["Ga", 0.6667, 0.3333, 0.2299], ["Ga", 0.8333, 0.6667, 0.2299], ["Ga", 0.8333, 0.1667, 0.2299], ["N", 0.1667, 0.6667, 0.244], ["N", 0.3333, 1.0, 0.244], ["N", 0.1667, 0.1667, 0.244], ["N", 0.3333, 0.5, 0.244], ["N", 0.5, 0.8333, 0.244], ["N", 0.5, 0.3333, 0.244], ["N", 0.6667, 0.6667, 0.244], ["N", 0.8333, 1.0, 0.244], ["N", 0.6667, 0.1667, 0.244], ["N", 0.8333, 0.5, 0.244], ["N", 0.0, 0.8333, 0.244], ["N", 1.0, 0.3333, 0.244], ["H", 0.3333, 1.0, 0.2666], ["H", 0.1667, 0.1667, 0.2666], ["H", 0.3333, 0.5, 0.2666], ["H", 0.5, 0.8333, 0.2666], ["H", 0.6667, 0.6667, 0.2666], ["H", 0.6667, 0.1667, 0.2666], ["H", 0.8333, 0.5, 0.2666], ["H", 0.0, 0.8333, 0.2666], ["H", 1.0, 0.3333, 0.2666], ["O", 0.7118, 0.8858, 0.8075], ["O", 0.9362, 0.0174, 0.7209], ["O", 0.5062, 0.12, 0.7833], ["O", 0.0946, 0.2804, 0.6585], ["O", 0.378, 0.7607, 0.7892], ["O", 0.8965, 0.2892, 0.7744], ["Y", 0.1845, 0.736, 0.6912], ["Y", 0.463, 0.1353, 0.9361], ["O", 0.2262, 0.4159, 0.7772], ["O", 0.3218, 0.2435, 0.8304], ["O", 0.7825, 0.2594, 0.7049], ["O", 0.6837, 0.841, 0.9596], ["Y", 0.0634, 0.4731, 0.8752], ["O", 0.1428, 0.8933, 0.7201], ["O", 0.3226, 0.65, 0.9605], ["O", 0.5132, 0.1991, 0.7211], ["O", 0.7813, 0.0098, 0.8807], ["Y", 0.3124, 0.4711, 0.9281], ["O", 0.8515, 0.3066, 0.8957], ["Y", 0.5563, 0.9652, 0.8028], ["Y", 0.2438, 0.1373, 0.8761], ["O", 0.6744, 0.4518, 0.8288], ["O", 0.0414, 0.3162, 0.8416], ["Be", 0.1736, 0.1813, 0.949], ["Y", 0.8966, 0.0888, 0.831], ["Y", 0.1725, 0.0452, 0.6848], ["O", 0.5833, 0.7541, 0.9027], ["Y", 0.3479, 0.0077, 0.7469], ["O", 0.9713, 0.9844, 0.6625], ["O", 0.4721, 0.9703, 0.9074], ["Y", 0.259, 0.4061, 0.826], ["O", 0.4944, 0.5147, 0.9557], ["O", 0.4866, 0.5702, 0.8141], ["O", 0.4824, 0.8931, 0.8511], ["O", 0.4784, 0.2123, 0.8885], ["O", 0.5056, 0.0046, 0.9641], ["O", 0.3075, 0.6115, 0.7239], ["O", 0.4159, 0.9194, 0.7023], ["O", 0.0668, 0.3252, 0.7188], ["Y", 0.6994, 0.2152, 0.7498], ["Y", 0.6456, 0.1034, 0.8746], ["Y", 0.4989, 0.3754, 0.7015], ["O", 0.1715, 0.8684, 0.6591], ["O", 0.6407, 0.3116, 0.9588], ["Y", 0.495, 0.698, 0.856], ["O", 0.0447, 0.029, 0.8512], ["Be", 0.6653, 0.6123, 0.7404], ["O", 0.0242, 0.5745, 0.7895], ["O", 0.6426, 0.9949, 0.7555], ["O", 0.8634, 0.6751, 0.959], ["O", 0.1893, 0.322, 0.9619], ["Y", 0.8452, 0.484, 0.6891], ["Y", 0.9917, 0.7232, 0.7601], ["O", 0.2885, 0.1358, 0.9588], ["Y", 0.8347, 0.3885, 0.8098], ["Y", 0.4987, 0.3211, 0.7882], ["O", 0.722, 0.5701, 0.7123], ["Y", 0.496, 0.7777, 0.6974], ["O", 0.0442, 0.6451, 0.8612], ["Y", 0.1951, 0.7308, 0.8159], ["O", 0.1912, 0.8697, 0.7799], ["O", 0.0147, 0.5962, 0.7246], ["O", 0.7275, 0.1599, 0.8301], ["Y", 0.7292, 0.677, 0.8121], ["O", 0.6253, 0.7406, 0.7291], ["Be", 0.1778, 0.6464, 0.9471], ["O", 0.7881, 0.7159, 0.764], ["Y", 0.0472, 0.8708, 0.9405], ["O", 0.1641, 0.9258, 0.8996], ["Y", 0.6923, 0.6645, 0.9327], ["O", 0.0301, 0.5263, 0.6633], ["O", 0.2854, 0.1547, 0.7683], ["O", 0.7314, 0.5182, 0.9056], ["Y", 0.5695, 0.1323, 0.68], ["O", 0.7154, 0.3955, 0.7737], ["Y", 0.4257, 0.6136, 0.7656], ["O", 0.9574, 0.7817, 0.815], ["O", 0.2644, 0.6011, 0.8475], ["O", 0.84, 0.1866, 0.9559], ["O", 0.1523, 0.2045, 0.9132], ["O", 0.2118, 0.6194, 0.9112], ["Y", 0.8096, 0.79, 0.6899], ["O", 0.5178, 0.4783, 0.7514], ["Y", 0.5753, 0.4273, 0.8715], ["Y", 0.1579, 0.0179, 0.808], ["O", 0.9985, 0.0699, 0.7876], ["O", 0.0204, 0.0393, 0.9598], ["O", 0.2307, 0.9215, 0.8434], ["O", 0.7314, 0.7396, 0.8593], ["O", 0.1848, 0.7976, 0.9583], ["Y", 0.8295, 0.4184, 0.9336], ["O", 0.8729, 0.8588, 0.9087], ["O", 0.4477, 0.4812, 0.6656], ["O", 0.3767, 0.1582, 0.6618], ["O", 0.269, 0.2607, 0.7083], ["O", 0.397, 0.465, 0.8804], ["Y", 0.9146, 0.1624, 0.6883], ["O", 0.6577, 0.813, 0.6644], ["O", 0.6551, 0.3482, 0.6623], ["O", 0.0291, 0.5181, 0.9582], ["O", 0.325, 0.6673, 0.6638], ["Be", 0.7472, 0.8485, 0.8866], ["Y", 0.2411, 0.4425, 0.6867], ["Y", 0.7936, 0.9285, 0.7601], ["O", 0.7377, 0.1031, 0.6571], ["Y", 0.503, 0.8378, 0.9397], ["O", 0.8557, 0.6645, 0.6613], ["Y", 0.1345, 0.2065, 0.7496], ["Y", 0.0727, 0.4657, 0.7531], ["Y", 0.9734, 0.8054, 0.8639], ["Y", 0.9131, 0.0971, 0.9233], ["Y", 0.2848, 0.8289, 0.8813]]}, "structure_after_r2scan": {"lattice_angstrom": [[9.567, 5.524, 0.0], [-9.567, 5.524, 0.0], [0.0, 0.0, 45.193]], "sites_fractional": [["Ga", 0.0026, 0.5029, 0.6227], ["Ga", 0.1615, 0.8353, 0.62], ["Ga", 0.9935, 0.9964, 0.6216], ["Ga", 0.1517, 0.3222, 0.6197], ["Ga", 0.3271, 0.6652, 0.6226], ["Ga", 0.341, 0.1687, 0.622], ["Ga", 0.4901, 0.4988, 0.625], ["Ga", 0.6669, 0.8327, 0.6235], ["Ga", 0.4966, 0.9977, 0.6112], ["Ga", 0.6633, 0.3426, 0.6212], ["Ga", 0.8341, 0.6662, 0.6214], ["Ga", 0.8181, 0.1598, 0.6201], ["N", 0.1661, 0.6696, 0.6067], ["N", 0.3307, 0.9999, 0.6051], ["N", 0.1671, 0.1614, 0.6077], ["N", 0.3233, 0.4962, 0.6081], ["N", 0.4987, 0.8299, 0.6075], ["N", 0.4971, 0.3394, 0.607], ["N", 0.6611, 0.6629, 0.6087], ["N", 0.8284, 0.9978, 0.6066], ["N", 0.6585, 0.1721, 0.6053], ["N", 0.8346, 0.5001, 0.607], ["N", 0.9954, 0.8335, 0.6058], ["N", 0.9878, 0.3295, 0.6066], ["Ga", 0.1665, 0.6667, 0.5639], ["Ga", 0.3306, 0.0002, 0.5621], ["Ga", 0.1667, 0.1654, 0.5641], ["Ga", 0.3327, 0.4993, 0.5645], ["Ga", 0.5001, 0.8298, 0.563], ["Ga", 0.4996, 0.3349, 0.5641], ["Ga", 0.6656, 0.6652, 0.5649], ["Ga", 0.8329, 0.9991, 0.5637], ["Ga", 0.6681, 0.1701, 0.5622], ["Ga", 0.8343, 0.5005, 0.564], ["Ga", 0.9987, 0.8332, 0.5634], ["Ga", 0.9984, 0.3337, 0.5637], ["N", 0.0, 0.5, 0.5492], ["N", 0.1667, 0.8333, 0.5492], ["N", 0.0, 0.0, 0.5492], ["N", 0.1667, 0.3333, 0.5492], ["N", 0.3333, 0.6667, 0.5492], ["N", 0.3333, 0.1667, 0.5492], ["N", 0.5, 0.5, 0.5492], ["N", 0.6667, 0.8333, 0.5492], ["N", 0.5, 0.0, 0.5492], ["N", 0.6667, 0.3333, 0.5492], ["N", 0.8333, 0.6667, 0.5492], ["N", 0.8333, 0.1667, 0.5492], ["Ga", 0.0, 0.5, 0.5059], ["Ga", 0.1667, 0.8333, 0.5059], ["Ga", 0.0, 0.0, 0.5059], ["Ga", 0.1667, 0.3333, 0.5059], ["Ga", 0.3333, 0.6667, 0.5059], ["Ga", 0.3333, 0.1667, 0.5059], ["Ga", 0.5, 0.5, 0.5059], ["Ga", 0.6667, 0.8333, 0.5059], ["Ga", 0.5, 0.0, 0.5059], ["Ga", 0.6667, 0.3333, 0.5059], ["Ga", 0.8333, 0.6667, 0.5059], ["Ga", 0.8333, 0.1667, 0.5059], ["N", 0.1667, 0.6667, 0.4917], ["N", 0.3333, 1.0, 0.4917], ["N", 0.1667, 0.1667, 0.4917], ["N", 0.3333, 0.5, 0.4917], ["N", 0.5, 0.8333, 0.4917], ["N", 0.5, 0.3333, 0.4917], ["N", 0.6667, 0.6667, 0.4917], ["N", 0.8333, 1.0, 0.4917], ["N", 0.6667, 0.1667, 0.4917], ["N", 0.8333, 0.5, 0.4917], ["N", 0.0, 0.8333, 0.4917], ["N", 1.0, 0.3333, 0.4917], ["Ga", 0.1667, 0.6667, 0.4484], ["Ga", 0.3333, 1.0, 0.4484], ["Ga", 0.1667, 0.1667, 0.4484], ["Ga", 0.3333, 0.5, 0.4484], ["Ga", 0.5, 0.8333, 0.4484], ["Ga", 0.5, 0.3333, 0.4484], ["Ga", 0.6667, 0.6667, 0.4484], ["Ga", 0.8333, 1.0, 0.4484], ["Ga", 0.6667, 0.1667, 0.4484], ["Ga", 0.8333, 0.5, 0.4484], ["Ga", 0.0, 0.8333, 0.4484], ["Ga", 1.0, 0.3333, 0.4484], ["N", 0.0, 0.5, 0.4343], ["N", 0.1667, 0.8333, 0.4343], ["N", 0.0, 0.0, 0.4343], ["N", 0.1667, 0.3333, 0.4343], ["N", 0.3333, 0.6667, 0.4343], ["N", 0.3333, 0.1667, 0.4343], ["N", 0.5, 0.5, 0.4343], ["N", 0.6667, 0.8333, 0.4343], ["N", 0.5, 0.0, 0.4343], ["N", 0.6667, 0.3333, 0.4343], ["N", 0.8333, 0.6667, 0.4343], ["N", 0.8333, 0.1667, 0.4343], ["Ga", 0.0, 0.5, 0.391], ["Ga", 0.1667, 0.8333, 0.391], ["Ga", 0.0, 0.0, 0.391], ["Ga", 0.1667, 0.3333, 0.391], ["Ga", 0.3333, 0.6667, 0.391], ["Ga", 0.3333, 0.1667, 0.391], ["Ga", 0.5, 0.5, 0.391], ["Ga", 0.6667, 0.8333, 0.391], ["Ga", 0.5, 0.0, 0.391], ["Ga", 0.6667, 0.3333, 0.391], ["Ga", 0.8333, 0.6667, 0.391], ["Ga", 0.8333, 0.1667, 0.391], ["N", 0.1667, 0.6667, 0.3768], ["N", 0.3333, 1.0, 0.3768], ["N", 0.1667, 0.1667, 0.3768], ["N", 0.3333, 0.5, 0.3768], ["N", 0.5, 0.8333, 0.3768], ["N", 0.5, 0.3333, 0.3768], ["N", 0.6667, 0.6667, 0.3768], ["N", 0.8333, 1.0, 0.3768], ["N", 0.6667, 0.1667, 0.3768], ["N", 0.8333, 0.5, 0.3768], ["N", 0.0, 0.8333, 0.3768], ["N", 1.0, 0.3333, 0.3768], ["H", 0.3333, 1.0, 0.3542], ["H", 0.1667, 0.1667, 0.3542], ["H", 0.3333, 0.5, 0.3542], ["H", 0.5, 0.8333, 0.3542], ["H", 0.6667, 0.6667, 0.3542], ["H", 0.6667, 0.1667, 0.3542], ["H", 0.8333, 0.5, 0.3542], ["H", 0.0, 0.8333, 0.3542], ["H", 1.0, 0.3333, 0.3542], ["Ga", 0.0066, 0.5004, 0.9989], ["Ga", 0.1773, 0.8285, 0.9992], ["Ga", 0.0024, 0.0074, 0.0011], ["Ga", 0.1696, 0.3342, 0.0014], ["Ga", 0.3354, 0.6629, 0.0018], ["Ga", 0.3277, 0.1628, 0.0002], ["Ga", 0.4997, 0.4999, 0.9973], ["Ga", 0.6739, 0.8351, 0.0001], ["Ga", 0.5049, 0.0019, 0.0035], ["Ga", 0.6632, 0.3286, 0.9996], ["Ga", 0.8404, 0.6663, 0.9995], ["Ga", 0.8347, 0.1694, 0.9965], ["N", 0.1695, 0.6638, 0.0153], ["N", 0.334, 0.9996, 0.0146], ["N", 0.1681, 0.1676, 0.0158], ["N", 0.3379, 0.4993, 0.0149], ["N", 0.5036, 0.831, 0.0146], ["N", 0.4973, 0.3322, 0.0128], ["N", 0.6706, 0.6643, 0.013], ["N", 0.8356, 0.0043, 0.014], ["N", 0.6726, 0.1697, 0.0149], ["N", 0.8353, 0.4969, 0.0128], ["N", 0.0083, 0.8376, 0.0122], ["N", 0.0015, 0.333, 0.0135], ["Ga", 0.1666, 0.6661, 0.0578], ["Ga", 0.3326, 0.9999, 0.0576], ["Ga", 0.167, 0.167, 0.0581], ["Ga", 0.3344, 0.4997, 0.0576], ["Ga", 0.5006, 0.8325, 0.0577], ["Ga", 0.4995, 0.3337, 0.0566], ["Ga", 0.6667, 0.6658, 0.0566], ["Ga", 0.8335, 0.0015, 0.0571], ["Ga", 0.669, 0.168, 0.0575], ["Ga", 0.8337, 0.4992, 0.0566], ["Ga", 0.0016, 0.8342, 0.0566], ["Ga", 0.9994, 0.3329, 0.0567], ["N", 0.0, 0.5, 0.0716], ["N", 0.1667, 0.8333, 0.0716], ["N", 0.0, 0.0, 0.0716], ["N", 0.1667, 0.3333, 0.0716], ["N", 0.3333, 0.6667, 0.0716], ["N", 0.3333, 0.1667, 0.0716], ["N", 0.5, 0.5, 0.0716], ["N", 0.6667, 0.8333, 0.0716], ["N", 0.5, 0.0, 0.0716], ["N", 0.6667, 0.3333, 0.0716], ["N", 0.8333, 0.6667, 0.0716], ["N", 0.8333, 0.1667, 0.0716], ["Ga", 0.0, 0.5, 0.1149], ["Ga", 0.1667, 0.8333, 0.1149], ["Ga", 0.0, 0.0, 0.1149], ["Ga", 0.1667, 0.3333, 0.1149], ["Ga", 0.3333, 0.6667, 0.1149], ["Ga", 0.3333, 0.1667, 0.1149], ["Ga", 0.5, 0.5, 0.1149], ["Ga", 0.6667, 0.8333, 0.1149], ["Ga", 0.5, 0.0, 0.1149], ["Ga", 0.6667, 0.3333, 0.1149], ["Ga", 0.8333, 0.6667, 0.1149], ["Ga", 0.8333, 0.1667, 0.1149], ["N", 0.1667, 0.6667, 0.1291], ["N", 0.3333, 1.0, 0.1291], ["N", 0.1667, 0.1667, 0.1291], ["N", 0.3333, 0.5, 0.1291], ["N", 0.5, 0.8333, 0.1291], ["N", 0.5, 0.3333, 0.1291], ["N", 0.6667, 0.6667, 0.1291], ["N", 0.8333, 1.0, 0.1291], ["N", 0.6667, 0.1667, 0.1291], ["N", 0.8333, 0.5, 0.1291], ["N", 0.0, 0.8333, 0.1291], ["N", 1.0, 0.3333, 0.1291], ["Ga", 0.1667, 0.6667, 0.1724], ["Ga", 0.3333, 1.0, 0.1724], ["Ga", 0.1667, 0.1667, 0.1724], ["Ga", 0.3333, 0.5, 0.1724], ["Ga", 0.5, 0.8333, 0.1724], ["Ga", 0.5, 0.3333, 0.1724], ["Ga", 0.6667, 0.6667, 0.1724], ["Ga", 0.8333, 1.0, 0.1724], ["Ga", 0.6667, 0.1667, 0.1724], ["Ga", 0.8333, 0.5, 0.1724], ["Ga", 0.0, 0.8333, 0.1724], ["Ga", 1.0, 0.3333, 0.1724], ["N", 0.0, 0.5, 0.1866], ["N", 0.1667, 0.8333, 0.1866], ["N", 0.0, 0.0, 0.1866], ["N", 0.1667, 0.3333, 0.1866], ["N", 0.3333, 0.6667, 0.1866], ["N", 0.3333, 0.1667, 0.1866], ["N", 0.5, 0.5, 0.1866], ["N", 0.6667, 0.8333, 0.1866], ["N", 0.5, 0.0, 0.1866], ["N", 0.6667, 0.3333, 0.1866], ["N", 0.8333, 0.6667, 0.1866], ["N", 0.8333, 0.1667, 0.1866], ["Ga", 0.0, 0.5, 0.2299], ["Ga", 0.1667, 0.8333, 0.2299], ["Ga", 0.0, 0.0, 0.2299], ["Ga", 0.1667, 0.3333, 0.2299], ["Ga", 0.3333, 0.6667, 0.2299], ["Ga", 0.3333, 0.1667, 0.2299], ["Ga", 0.5, 0.5, 0.2299], ["Ga", 0.6667, 0.8333, 0.2299], ["Ga", 0.5, 0.0, 0.2299], ["Ga", 0.6667, 0.3333, 0.2299], ["Ga", 0.8333, 0.6667, 0.2299], ["Ga", 0.8333, 0.1667, 0.2299], ["N", 0.1667, 0.6667, 0.244], ["N", 0.3333, 1.0, 0.244], ["N", 0.1667, 0.1667, 0.244], ["N", 0.3333, 0.5, 0.244], ["N", 0.5, 0.8333, 0.244], ["N", 0.5, 0.3333, 0.244], ["N", 0.6667, 0.6667, 0.244], ["N", 0.8333, 1.0, 0.244], ["N", 0.6667, 0.1667, 0.244], ["N", 0.8333, 0.5, 0.244], ["N", 0.0, 0.8333, 0.244], ["N", 1.0, 0.3333, 0.244], ["H", 0.3333, 1.0, 0.2666], ["H", 0.1667, 0.1667, 0.2666], ["H", 0.3333, 0.5, 0.2666], ["H", 0.5, 0.8333, 0.2666], ["H", 0.6667, 0.6667, 0.2666], ["H", 0.6667, 0.1667, 0.2666], ["H", 0.8333, 0.5, 0.2666], ["H", 0.0, 0.8333, 0.2666], ["H", 1.0, 0.3333, 0.2666], ["O", 0.7144, 0.8865, 0.8072], ["O", 0.9394, 0.0203, 0.7209], ["O", 0.508, 0.1195, 0.7832], ["O", 0.0976, 0.2829, 0.6586], ["O", 0.3795, 0.7606, 0.7893], ["O", 0.9007, 0.2908, 0.7743], ["Y", 0.1873, 0.7365, 0.6912], ["Y", 0.4648, 0.1359, 0.9358], ["O", 0.2301, 0.4182, 0.777], ["O", 0.3257, 0.2463, 0.8305], ["O", 0.7854, 0.2618, 0.705], ["O", 0.6836, 0.8403, 0.9595], ["Y", 0.0668, 0.4754, 0.8752], ["O", 0.1439, 0.8937, 0.7202], ["O", 0.3236, 0.6513, 0.9606], ["O", 0.5164, 0.2013, 0.7213], ["O", 0.7852, 0.012, 0.8804], ["Y", 0.314, 0.4722, 0.9283], ["O", 0.854, 0.3099, 0.8954], ["Y", 0.5586, 0.9651, 0.8027], ["Y", 0.2474, 0.1381, 0.8758], ["O", 0.6781, 0.4533, 0.8285], ["O", 0.0429, 0.3193, 0.8412], ["Be", 0.1752, 0.182, 0.9489], ["Y", 0.8994, 0.0907, 0.8309], ["Y", 0.1747, 0.046, 0.6851], ["O", 0.5869, 0.7575, 0.9024], ["Y", 0.3502, 0.009, 0.7468], ["O", 0.9742, 0.9859, 0.6625], ["O", 0.4755, 0.9722, 0.907], ["Y", 0.2614, 0.4083, 0.8259], ["O", 0.4959, 0.5169, 0.9559], ["O", 0.4892, 0.571, 0.8141], ["O", 0.4848, 0.8938, 0.8507], ["O", 0.4813, 0.2146, 0.8884], ["O", 0.5047, 0.0036, 0.9638], ["O", 0.311, 0.6128, 0.7237], ["O", 0.4176, 0.9211, 0.702], ["O", 0.0703, 0.3282, 0.7188], ["Y", 0.7027, 0.2156, 0.75], ["Y", 0.6484, 0.1045, 0.8743], ["Y", 0.5015, 0.3774, 0.702], ["O", 0.1723, 0.8684, 0.6593], ["O", 0.6426, 0.3124, 0.9586], ["Y", 0.4976, 0.6991, 0.8558], ["O", 0.0484, 0.032, 0.851], ["Be", 0.6678, 0.6155, 0.7404], ["O", 0.0263, 0.5766, 0.7894], ["O", 0.6458, 0.9954, 0.7551], ["O", 0.8631, 0.6747, 0.9586], ["O", 0.1896, 0.3224, 0.9616], ["Y", 0.8474, 0.4858, 0.6894], ["Y", 0.9948, 0.7262, 0.7598], ["O", 0.2912, 0.1381, 0.9587], ["Y", 0.8383, 0.3888, 0.8098], ["Y", 0.5015, 0.3218, 0.7883], ["O", 0.7249, 0.5722, 0.7124], ["Y", 0.4987, 0.7797, 0.6976], ["O", 0.0484, 0.6483, 0.8612], ["Y", 0.197, 0.7332, 0.8159], ["O", 0.194, 0.8719, 0.7799], ["O", 0.0184, 0.5985, 0.7245], ["O", 0.7302, 0.1603, 0.8296], ["Y", 0.7327, 0.6776, 0.812], ["O", 0.6286, 0.7417, 0.7289], ["Be", 0.1798, 0.648, 0.9474], ["O", 0.791, 0.7182, 0.7639], ["Y", 0.0476, 0.8713, 0.9401], ["O", 0.1662, 0.9264, 0.8994], ["Y", 0.6927, 0.6653, 0.9323], ["O", 0.0308, 0.5271, 0.6631], ["O", 0.2892, 0.1576, 0.7681], ["O", 0.7319, 0.5189, 0.9052], ["Y", 0.5726, 0.1346, 0.6805], ["O", 0.7174, 0.3944, 0.7738], ["Y", 0.4291, 0.6156, 0.7657], ["O", 0.9611, 0.7847, 0.8148], ["O", 0.2665, 0.6022, 0.8473], ["O", 0.8402, 0.1841, 0.956], ["O", 0.1544, 0.2035, 0.9131], ["O", 0.2152, 0.6229, 0.9112], ["Y", 0.8122, 0.7912, 0.6901], ["O", 0.5216, 0.4809, 0.7516], ["Y", 0.5771, 0.428, 0.871], ["Y", 0.1619, 0.0214, 0.8079], ["O", 0.0018, 0.0717, 0.7875], ["O", 0.0225, 0.0399, 0.9597], ["O", 0.2332, 0.9246, 0.8434], ["O", 0.7348, 0.7425, 0.8589], ["O", 0.1846, 0.798, 0.9581], ["Y", 0.8305, 0.422, 0.9332], ["O", 0.8749, 0.8601, 0.9085], ["O", 0.4508, 0.4818, 0.6655], ["O", 0.3783, 0.1572, 0.6617], ["O", 0.2718, 0.2625, 0.7082], ["O", 0.4001, 0.4671, 0.8807], ["Y", 0.9179, 0.1651, 0.6887], ["O", 0.6604, 0.8139, 0.6644], ["O", 0.6576, 0.3495, 0.6623], ["O", 0.0302, 0.5193, 0.958], ["O", 0.3277, 0.6687, 0.6637], ["Be", 0.75, 0.8506, 0.8864], ["Y", 0.2451, 0.4439, 0.687], ["Y", 0.7972, 0.9299, 0.7603], ["O", 0.7397, 0.1045, 0.6573], ["Y", 0.5042, 0.8383, 0.9393], ["O", 0.8564, 0.6654, 0.6612], ["Y", 0.1374, 0.2093, 0.7498], ["Y", 0.0766, 0.4691, 0.7532], ["Y", 0.9766, 0.8082, 0.8636], ["Y", 0.9154, 0.0978, 0.9233], ["Y", 0.2876, 0.8304, 0.8811]]}, "definitions": "The barrier for holes is the channel's valence edge less the insulator's, and that for electrons is the insulator's conduction edge less the channel's. By our own rule, the glass's valence edge passes over one filled level for every 20 anions, which in oxides usually puts it 0.2 to 0.7 eV under the highest, and with nitrogen can put it further. Its conduction edge passes over up to as many empty levels that are spread over fewer than ten atoms.", "run_times": ["r²SCAN and HSE06 on the channel's crystal (4 atoms): 11 s on 16 vCPUs (Intel Xeon).", "melt, quench and vibrations of the glass with PET-MAD, 6 runs (98 atoms): 965 to 1,027 s each on 4 vCPUs (Intel Xeon).", "r²SCAN relaxation of the glass in the DFT code, 6 runs (98 atoms): 163 to 1,321 s each on 16 vCPUs (AMD EPYC, Intel Xeon).", "levels of the glass in the DFT code, once with HSE06 and twice with dielectric-dependent PBE0, 6 runs (98 atoms): 182 to 1,162 s each on 16 vCPUs (AMD EPYC, Intel Xeon).", "melt and quench of the insulator on the channel with PET-MAD, 10 runs (280 atoms): 864 to 1,283 s each on 16 vCPUs (AMD EPYC, Intel Xeon).", "r²SCAN relaxation of the stack in the DFT code, 10 runs (370 atoms): 314 to 1,028 s each on 16 vCPUs (AMD EPYC, Intel Xeon)."]}